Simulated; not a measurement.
{"formula": "PdCuAl2", "space_group": "P4/mmm", "property": "Bader charges", "method": {"name": "r²SCAN, with Bader's analysis of the density", "program": "our DFT code", "known_error": "In our tests on over 100 crystals, our DFT code's and VASP's mean charges of an element differed by 0.01 e in the median, and by about 0.3 e at most, in perchlorates, where our DFT code's match a calculation with all the electrons."}, "notes": ["A Bader charge is not an oxidation state: in a salt it's usually smaller, and in an alloy it also counts how the atoms share the space.", "Our own script averages the atoms' charges, and gives any maximum of the density on a bond between two like atoms of a non-metal or metalloid to those atoms.", "Electrons between the atoms, as in an electride, count as an atom's unless the density has a maximum there."], "values": {"mean_charges_e": {"Pd": -1.93, "Cu": -1.37, "Al": 1.65}, "mean_basin_volumes_Å3": {"Pd": 21.9, "Cu": 17.7, "Al": 7.3}}, "structure": {"cell": {"a": 3.005, "c": 6.004}, "sites": [["Pd", "1a", 0, 0, 0], ["Cu", "1b", 0, 0, 0.5], ["Al", "2h", 0.5, 0.5, 0.2574]], "relaxed_in": "r²SCAN", "starting_structure": "a calculated one from the Alexandria database"}, "ground_state": {"method": "r²SCAN", "program": "our DFT code", "energy_above_hull_meV_per_atom": 17, "magnetic_order": "none"}, "run_times": {"this_property": ["Our DFT code, r²SCAN single point with Bader charges (4 atoms, 3,872 k-points): 32 s on 4 vCPUs (Intel Xeon)."]}}